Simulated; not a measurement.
{"formula": "TiO2", "space_group": "P4_2/mnm", "property": "a dopant's or impurity's charge states, levels and formation energy", "of": {"defect": "Ge on Ti's site"}, "series": ["Guests on Ti's site in TiO2 (P4_2/mnm)", "Ge on Ti's site in different crystals"], "results": {"r²SCAN": {"method": {"name": "r²SCAN supercell at one k-point, searched from several starting structures in PBEsol, corrected for its size, and set against HSE06's band edges, with the energies of the states that are stable or nearly so from a larger supercell of 192 atoms", "program": "VASP 6.6.1 for the supercells and the alignment of the band edges, and our DFT code for the host's permittivities, gap in HSE06 and competing phases, with our own scripts for the search, the relaxations and the size correction", "known_error": "As it's run here, against 16 measured levels of s and p elements on a site (12 in Si or Ge), this method was 0.09 eV off on average, or 7% of the gap (34% at worst), where guessing mid-gap is 31% off. That passed our mark. It gave no value for 2 more. The tests of the method as it's run here weren't blind: the calculation, and our rules for which values count, were refined after results on those cases had been seen, though nothing was fitted to them. Formation energies were checked only for 8 interstitial 3d metals in Si, and were 0.43 eV (16%) from measured ones on average, and mostly too low.", "formation_energies": "They are VASP's, all raised by 0.08 eV, which is our DFT code's difference from it on single points at a charge of 0, each with its own elements. That is because VASP's PAW files here are lighter. At a charge of +2 the shifted energy still lies about 0.24 eV above our DFT code's."}, "values": {"host_band_gap_in_HSE06_eV": 3.38, "stable_charges": [0], "further_charges_may_be_stable": true, "transition_levels": [], "formation_energy_with_fermi_level_at_valence_band_top_eV": {"0": 0.19}, "formation_energy_with_fermi_level_in_mid_gap_eV": 0.19, "growth_for_these_energies": {"favours_the_defect": "most", "chemical_potentials_from_elements_at_0_K_eV": {"Ge": -3.25, "Ti": -7.76}, "in_equilibrium_with": ["solid GeO₂ from the Materials Project"]}}, "bader_charges": {"method": "Bader's partition of r²SCAN's density in our DFT code, on VASP's structures and spins, in units of e. They are usually much smaller than formal charges.", "by_the_cell's_charge": {"+2": {"guest": 2.54, "atom_that_it_replaces": 2.38, "nearest_neighbours": [{"element": "O", "count": 5, "mean_charge": -1.23, "in_the_perfect_crystal": -1.19}]}, "0": {"guest": 2.59, "atom_that_it_replaces": 2.38, "nearest_neighbours": [{"element": "O", "count": 6, "mean_charge": -1.23, "in_the_perfect_crystal": -1.19}]}}}, "second_code": {"method": "Our DFT code repeated the stable states in r²SCAN as single points on VASP's structures and spins, with its own PAW files and its own energies of the elements. It then searched each for a lower electronic state, with the spin free and the atoms held. The structures, the band edges, any change in a larger supercell and any hydrogen-like estimate are taken from the first calculation, so those aren't checked.", "formation_energy_from_the_elements_in_mid_gap": {"VASP_eV": 4.62, "dft_eV": 4.7, "difference_as_percent": 1.7}, "search_by_charge": {"+2": "It found no state more than 0.05 eV lower.", "0": "It found no state more than 0.05 eV lower."}}}, "HSE06": {"method": {"name": "HSE06 supercell at one k-point, with the atoms relaxed from where r²SCAN left them after a search in PBEsol, and corrected for its size, with r²SCAN's changes of energy in a larger supercell of 192 atoms", "program": "Our DFT code, after the semilocal runs in VASP 6.6.1, with our own scripts for the search, the relaxations and the size correction", "known_error": "As it's run here, against 18 measured levels of s and p elements on a site (13 in Si or Ge), this method was 0.08 eV off on average, or 9% of the gap (36% at worst), and mostly too high, where guessing mid-gap is 32% off. That passed our mark. The tests of the method as it's run here weren't blind: the calculation, and our rules for which values count, were refined after results on those cases had been seen, though nothing was fitted to them."}, "values": {"host_band_gap_eV": 3.42, "stable_charges": [0], "further_charges_may_be_stable": true, "transition_levels": []}}, "DD-RSH-CAM": {"method": {"name": "DD-RSH-CAM supercell at one k-point, with the atoms relaxed from where r²SCAN left them after a search in PBEsol, and corrected for its size, with r²SCAN's changes of energy in a larger supercell of 192 atoms", "program": "Our DFT code, after the semilocal runs in VASP 6.6.1, with our own scripts for the search, the relaxations and the size correction", "known_error": "As it's run here, against 16 measured levels of s and p elements on a site (13 in Si or Ge), this method was 0.10 eV off on average, or 10% of the gap (42% at worst), and mostly too high, where guessing mid-gap is 31% off. That passed our mark. It gave no value for 2 more. The tests of the method as it's run here weren't blind: the calculation, and our rules for which values count, were refined after results on those cases had been seen, though nothing was fitted to them."}, "values": {"host_band_gap_eV": 4.12, "stable_charges": [2, 0], "further_charges_may_be_stable": true, "transition_levels": [{"charges": "+2/0", "above_valence_band_eV": 0.9, "below_conduction_band_eV": 3.22}]}}}, "formation_energy_from_the_elements_in_mid_gap": {"about": "The guest comes from its element at 0 K, and any atom that it replaces returns to its own, so no compound limits their chemical potentials. The Fermi level is in the middle of HSE06's gap, and each method has its own lowest charge there. The elements have r²SCAN's structures and magnetic orders in each method, but for weak moments and moves worth under 0.05 eV, and any change that r²SCAN found in a larger supercell is added in each. Unless it's noted otherwise, the r²SCAN and rev-vdW-DF2 values are VASP's, shifted by our DFT code's difference from it on single points in r²SCAN. The HSE06 value comes from the same code and supercells as its levels, with no dispersion forces. The rev-vdW-DF2 value comes from single points in VASP on r²SCAN's structures and spins, at each charge within 0.5 eV of the lowest in r²SCAN. HSE06's and rev-vdW-DF2's formation energies haven't been checked against measurements. HSE06's value rests on elemental Ti, and a hybrid is poorly suited to a metal with partly filled d bands.", "r²SCAN": {"program": "VASP, shifted towards our DFT code", "charge": 0, "energy_eV": 4.7}, "HSE06": {"program": "our DFT code", "charge": 0, "energy_eV": 4.71, "by_charge_with_fermi_level_at_valence_band_top_eV": {"0": 4.71}}, "rev-vdW-DF2": {"program": "VASP, shifted towards our DFT code", "charge": 0, "energy_eV": 4.55}, "agreement": {"on_the_sign": "they agree", "spread_eV": 0.16, "spread_as_percent_of_the_mean_size": 3}}, "explaining_quantities": {"about": "These are for the first supercell, and the charges that came out stable, except those whose energy is only an estimate. Each functional relaxes from the last one's structure, and stops once it's predicted to gain under 8 meV more (16 in r²SCAN, after its first step), so distances may be a few hundredths of an Å off its own minimum, or still the last one's. One k-point can split bonds that should be equal, by as much as 6% for a soft centre in a narrow gap, and so a splitting of that size doesn't show a real distortion. A guest's move off its site may be false too. Orbitals are Kohn–Sham ones at the supercell's one k-point, which misses the band edges, and count from that functional's own valence-band top with no correction for the cell's charge, so they aren't transition levels. The nearest atoms needn't all be bonded.", "host_band_edges_on_r²SCAN's_structure_with_the_mean_potentials_aligned": {"r²SCAN": {"valence_band_top_eV": 0.0, "conduction_band_bottom_eV": 2.19}, "HSE06": {"valence_band_top_eV": -0.63, "conduction_band_bottom_eV": 2.75}}, "r²SCAN": {"moments_and_shares": "within VASP's atomic spheres", "nearest_atoms_of_the_replaced_atom_Å": {"O": [1.95, 1.95, 1.95, 1.95, 1.98, 1.98]}, "by_charge": {"+2": {"is_settled": false, "nearest_atoms_Å": {"O": [1.78, 1.81, 1.87, 1.89, 1.9], "Ti": [2.89]}, "guest_off_its_site_Å": 0.27, "largest_move_of_a_host_atom_Å": 0.94, "the_cell's_moment_μB": 0, "highest_filled_orbital": {"eV": -0.15, "percent_on_the_guest": 0}, "lowest_empty_orbital": {"eV": 2.44, "percent_on_the_guest": 1}}, "0": {"nearest_atoms_Å": {"O": [1.89, 1.89, 1.89, 1.89, 1.92, 1.93]}, "guest_off_its_site_Å": 0.0, "largest_move_of_a_host_atom_Å": 0.08, "the_cell's_moment_μB": 0, "highest_filled_orbital": {"eV": -0.13, "percent_on_the_guest": 0}, "lowest_empty_orbital": {"eV": 2.41, "percent_on_the_guest": 1}}}}, "HSE06": {"moments_and_shares": "Hirshfeld's and Voronoi's, in our DFT code", "nearest_atoms_of_the_replaced_atom_Å": {"O": [1.94, 1.94, 1.94, 1.94, 1.99, 1.99]}, "by_charge": {"+2": {"is_settled": false, "nearest_atoms_Å": {"O": [1.79, 1.85, 1.91, 1.93], "Ti": [2.91]}, "guest_off_its_site_Å": 0.27, "largest_move_of_a_host_atom_Å": 0.98, "the_cell's_moment_μB": 0, "highest_filled_orbital": {"eV": -0.18, "percent_on_the_guest": 0}, "lowest_empty_orbital": {"eV": 3.69, "percent_on_the_guest": 0}}, "0": {"nearest_atoms_Å": {"O": [1.89, 1.9, 1.89, 1.9, 1.94, 1.95]}, "guest_off_its_site_Å": 0.0, "largest_move_of_a_host_atom_Å": 0.08, "the_cell's_moment_μB": 0, "highest_filled_orbital": {"eV": -0.14, "percent_on_the_guest": 0}, "lowest_empty_orbital": {"eV": 3.61, "percent_on_the_guest": 0}}}}, "DD-RSH-CAM": {"moments_and_shares": "Hirshfeld's and Voronoi's, in our DFT code", "nearest_atoms_of_the_replaced_atom_Å": {"O": [1.94, 1.94, 1.94, 1.94, 1.99, 1.99]}, "by_charge": {"+2": {"nearest_atoms_Å": {"O": [1.84, 1.92, 1.95], "Ti": [2.89]}, "guest_off_its_site_Å": 0.26, "largest_move_of_a_host_atom_Å": 1.0, "the_cell's_moment_μB": 0, "highest_filled_orbital": {"eV": -0.19, "percent_on_the_guest": 0}, "lowest_empty_orbital": {"eV": 4.39, "percent_on_the_guest": 0}}, "0": {"nearest_atoms_Å": {"O": [1.89, 1.89, 1.89, 1.89, 1.95, 1.95]}, "guest_off_its_site_Å": 0.0, "largest_move_of_a_host_atom_Å": 0.08, "the_cell's_moment_μB": 0, "highest_filled_orbital": {"eV": -0.15, "percent_on_the_guest": 0}, "lowest_empty_orbital": {"eV": 4.3, "percent_on_the_guest": 0}}}}}, "structure": {"host": {"relaxed_in": "r²SCAN", "relaxed_by": "our DFT code", "cell": {"a": 4.596, "c": 2.953}, "sites": [["Ti", "2a", 0, 0, 0], ["O", "4f", 0.3046, 0.3046, 0]], "starting_structure": "a measured one from the Crystallography Open Database"}, "defect_in_r²SCAN": {"supercell_vectors_Å": [[9.193, 0.0, -2.953], [0.0, 4.596, -8.859], [4.596, 9.193, 0.0]], "the_16_nearest_atoms_from_the_guest_by_charge_Å": {"+2, not settled": [["O", -0.8, 0.8, 1.37], ["O", -0.61, 0.61, -1.59], ["O", 0.99, -1.0, 1.22], ["O", -1.17, -1.48, -0.17], ["O", 1.5, 1.15, -0.18], ["Ti", 0.16, -0.12, 2.89], ["O", 1.0, -1.76, -2.23], ["Ti", 0.09, -0.12, -3.23], ["O", -1.19, 3.02, -0.18], ["O", -3.01, 1.28, -0.18], ["Ti", -2.13, 2.25, 1.27], ["O", 1.54, 1.24, 2.77], ["O", -1.22, -1.55, 2.8], ["Ti", -2.09, -2.45, 1.33], ["Ti", -2.17, 2.26, -1.63], ["Ti", -2.13, -2.32, -1.65]], "0": [["O", 0.88, -0.88, -1.42], ["O", 0.88, -0.88, 1.42], ["O", -0.88, 0.89, -1.42], ["O", -0.88, 0.88, 1.42], ["O", -1.36, -1.36, 0.0], ["O", 1.36, 1.36, 0.0], ["Ti", 0.0, 0.0, -3.01], ["Ti", 0.0, 0.0, 3.01], ["O", 3.2, -1.4, 0.0], ["O", -3.2, 1.4, 0.0], ["O", 1.39, -3.2, 0.0], ["Ti", -2.24, 2.25, 1.46], ["Ti", 2.24, -2.25, -1.46], ["O", -1.39, 3.21, 0.0], ["Ti", -2.24, 2.25, -1.46], ["Ti", 2.25, -2.25, 1.46]]}}}, "notes": {"on all the methods": ["Charges from +2 to −2 were calculated, in a supercell of 78 atoms whose images lie 9.7 Å apart. There, at one mean-value k-point, away from Γ, VASP relaxed 48 defect structures with PBEsol, and then, with r²SCAN, the best at each charge that the defect held. A relaxation stops, often at its first step in the second functional, once it is predicted to gain under 4 meV more in the first or 8 meV in the second (16 after its first step), and that gain is counted. One that runs out of steps may have up to 50 meV left. The size correction (after Kumagai and Oba) uses a static permittivity of over 200. Of the structures in PBEsol, 16 began from random distortions, at charges of +2 and 0, and twelve of these came to no usable end. Where PBEsol left other forms near the best there, the lowest few were relaxed in r²SCAN too. Last, at +2, ten in PBEsol began with two of the host's O atoms joined, which led to a lower state at a charge of +2. That stage, with its finds carried to nearby charges, lowered the first supercell's own state by 0.22 eV at +2.", "An electron that might trap itself beside it wasn't sought.", "This Ge has no valence electron left to give once the defect's charge is 0, so at +2 the further holes are on the host's atoms.", "Only the nearest neighbours are listed, so longer bonds may be left out.", "Every value leaves out spin–orbit coupling, which in r²SCAN hardly changes the host's gap.", "The host was relaxed with its symmetry kept. On a coarser k-mesh that both codes took, VASP's gap with the supercell's PAW files differs from our DFT code's in HSE06 by −0.077 eV (−2.3%), and in DD-RSH-CAM by −0.083 eV (−2.1%). The conduction-band bottom is set by our DFT code's gap, so depths below it from VASP's cells would change by as much against VASP's own.", "DD-RSH-CAM's share of exact exchange comes from the electronic permittivity in r²SCAN, and wasn't made self-consistent. Fitted to the screening in the random-phase approximation on r²SCAN's bands, its inverse range is 1.44 Å⁻¹.", "The search can still miss a lower structure. In 91 settled defects of a random sample, twelve further random starting structures at each charge that they held lowered the least energy at some Fermi level by over 0.1 eV in 11, in r²SCAN's first supercell. The median of those falls was 0.4 eV (17% of the gap), and the largest 1.9 eV. Counting unstable charges too, 27 of 424 states fell by over 0.1 eV. This record's values include no such further random structures.", "At a charge of +2, the search's last stage replaced its earlier state, for a gain of under 0.5 eV. That earlier state could still be the lower in a larger supercell or a hybrid.", "To scale any error here, 0.1 eV is 3% of this crystal's gap in HSE06. The tests and other runs of ours that the methods' notes cite mostly used earlier builds of the programs."], "on r²SCAN": ["Aligned by the mean electrostatic potential, HSE06's valence-band top lies 0.63 eV below r²SCAN's, and its conduction-band bottom 0.56 eV above r²SCAN's, whose gap is 2.19 eV with the supercell's settings. Unless it is said below, a deep level stays put while those edges move, so its depth changes by that edge's shift.", "With r²SCAN, VASP also relaxed the states that are stable or nearly so in a larger supercell, of 192 atoms whose images lie 13.0 Å apart, and corrected them likewise. That changed their energies by +0.13 eV at +2, +0.04 eV at +1 with the hole trapped and 0.00 eV at 0. The results include those changes, while the structures are the first cell's. Any other charge takes the change of the nearest one that was repeated without a trapped carrier. Counting from the valence-band top, the first cell alone gave (+2/0) at 0.20 eV. Not all of that is settled.", "At a charge of 0, it has 6 O at 1.89 to 1.93 Å, where Ti had 6 O at 1.95 to 1.98 Å. At a charge of +2, it has 5 O at 1.78 to 1.90 Å, where Ti had 6 O at 1.95 to 1.98 Å (of which 1 O is now 3.02 Å away), and lies 0.3 Å off the site, and one O atom has moved 0.9 Å away from the defect's site, and two O have formed a bond of 1.48 Å.", "These further numbers aren't settled. The distortion that traps the hole costs 0.87 eV, so that its light would peak at 2.40 eV.", "At a charge of +2, some of the holes are in a bond between the host's own O atoms. In r²SCAN the lowest such bond that we found in the perfect crystal, calculated likewise, has its own level (+2/0) 0.12 eV above the valence-band top. The defect's state in r²SCAN lies about as low as it would with such holes in such bonds far away, so they are taken as the host's, and that method counts no charge from +2 up. Whether a charge more positive than 0 is stable isn't known, since that turns on an energy that this method can't give.", "These numbers aren't settled, and are only for information. With the Fermi level at the valence-band top, the formation energy came out at −0.09 eV at a charge of +2 and 0.08 eV at +1. Counted from the valence-band top, the runs put the level (+2/0) at 0.14 eV.", "O₂ is taken as no richer than at 1000 K and 1 bar, and all else is at 0 K.", "In such a compound of Ti, HSE06's gap may be too wide as well as too narrow, and the levels' depths err with it. The edges' error also passes into the formation energies of charged states, and of those with a shallow or localised carrier.", "The chemical potentials rest on energies at 0 K in r²SCAN, by our DFT code, of the elements, the host and any competing phases, each relaxed within its symmetry and searched for lower magnetic states in small cells. Those phases were picked from lists of known and predicted crystals by earlier calculations and learned potentials' estimates, so one may have been missed. Unmeasured cells that seem to be only the host with a little of the guest weren't counted.", "The formation energy depends only on the difference between the two chemical potentials, and other pairs may give the same.", "Between the charges +2 and 0 this Ge's Bader charge changes by only 0.05 e, so the carriers that make that difference probably lie mostly on the host's atoms."], "on HSE06": ["Our DFT code then relaxed the perfect cell and three of the defect's structures in HSE06, on the same lattice. The perfect cell's atoms moved by up to 0.02 Å, which gained 0.06 eV, and the defect's structures were given the same moves beforehand. The valence-band top and the gap of 3.42 eV are HSE06's by our DFT code for the crystal's own cell, whose atoms were relaxed likewise, but on a k-mesh and with its symmetry kept. That widened the gap by 0.04 eV.", "At a charge of +2, some of the holes are in a bond between the host's own O atoms. In HSE06 the lowest such bond that we found in the perfect crystal, calculated likewise, has its own level (+2/0) 0.47 eV above the valence-band top. The defect's state in HSE06 lies only 0.07 eV lower than it would with such holes in such bonds far away, so they are taken as the host's, and that method counts no charge from +2 up. Whether a charge more positive than 0 is stable isn't known.", "At each structure's end our DFT code searched for a lower electronic state, with the net spin free. The atoms were held in that search, so it can miss a state that is lower only once they have moved. For the states that count it found none more than 0.03 eV lower.", "With r²SCAN, VASP also relaxed the states that are stable or nearly so in a larger supercell, of 192 atoms whose images lie 13.0 Å apart, and corrected them likewise. That changed their energies by +0.13 eV at +2, +0.04 eV at +1 and 0.00 eV at 0. HSE06 wasn't run in that cell, and its energies at those charges are given the same changes. Any other charge takes the change of the nearest one that was repeated without a trapped carrier. Where its own hole is spread and not trapped, that state takes the change of the one without it.", "As the Fermi level rises through the gap, the defect's charge seems to go from +2 to 0. (+2/0) isn't settled, and came out 0.51 eV above the valence-band top and 2.91 eV below the conduction-band bottom. It takes more than one electron at once (negative U), and there the charge +1 lies 0.26 eV higher. No negative state was found to be stable in the gap.", "Counting from the valence-band top, the study from r²SCAN's energies, in HSE06's gap of 3.38 eV on r²SCAN's structure, has (+2/0) at 0.14 eV. Not all of that study's levels are settled.", "At a charge of 0, it has 6 O at 1.89 to 1.95 Å, where Ti had 6 O at 1.94 to 1.99 Å.", "The defect's own relaxation in HSE06 gained 0.14 eV at +2, 0.09 eV at +1 and 0.02 eV at 0.", "The following capture's numbers are only for information, and aren't settled, since one of its two states isn't counted as stable. At a charge of +2 the defect can capture an electron from the conduction-band bottom, which frees 2.66 eV. Its luminescence isn't settled, since with the atoms held the charge of +1 didn't stay on the defect, so these numbers are only for information. The atoms then move, by 6.7 amu^½ Å in mass-weighted distance, and give 2.78 eV to phonons, which is more than that, so it gives off no light. Of that relaxation, 0.11 eV is the correction for the cell's size, mostly for the ions' polarisation beyond it. The motion and its forces are only those within the cell. Any error in HSE06's gap passes into these energies. So this capture's relaxation may include a step from one well to another, which one pair of parabolas doesn't describe, and no phonon energy, Huang–Rhys factor, barrier or width is given. This capture is at the level (+2/+1), 0.76 eV above the valence-band top and 2.66 eV below the conduction-band bottom. That isn't among the levels above, since the state at a charge of +1 misses being stable by 0.26 eV where it comes nearest. In that state, with one unpaired electron and 78% of the atoms' spin on one O, it has 6 O at 1.84 to 1.98 Å, where Ti had 6 O at 1.94 to 1.99 Å.", "In such a compound of Ti, HSE06's gap may be too wide as well as too narrow, and the levels' depths err with it."], "on DD-RSH-CAM": ["Our DFT code then relaxed the perfect cell and three of the defect's structures in DD-RSH-CAM, on the same lattice. The perfect cell's atoms moved by up to 0.02 Å, which gained 0.12 eV, and the defect's structures were given the same moves beforehand. The valence-band top and the gap of 4.12 eV are DD-RSH-CAM's by our DFT code for the crystal's own cell, whose atoms were relaxed likewise, but on a k-mesh and with its symmetry kept. That widened the gap by 0.07 eV. DD-RSH-CAM's share of exact exchange falls from 100% at short range to 14% at long range, which is the inverse of the crystal's electronic permittivity, and is half way between at 0.3 Å. Where a band edge is made of d levels whose shell isn't full, DD-RSH-CAM's gap can be far too wide: by 1 to 3 eV in the monoxides from MnO to NiO (Liu et al., 2020, J. Phys.: Condens. Matter 32, 015502). In our tests it is 0.7 eV too wide in TiO₂, whose shell is empty, and in LiCoO₂, whose cobalt has no moment, it is 6.5 eV where HSE06 gives 4.2.", "At each structure's end our DFT code searched for a lower electronic state, with the net spin free. The atoms were held in that search, so it can miss a state that is lower only once they have moved. For the states that count it found none more than 0.03 eV lower.", "With r²SCAN, VASP also relaxed the states that are stable or nearly so in a larger supercell, of 192 atoms whose images lie 13.0 Å apart, and corrected them likewise. That changed their energies by +0.13 eV at +2, +0.04 eV at +1 and 0.00 eV at 0. DD-RSH-CAM wasn't run in that cell, and its energies at those charges are given the same changes. Any other charge takes the change of the nearest one that was repeated without a trapped carrier. Where its own hole is spread and not trapped, that state takes the change of the one without it.", "As the Fermi level rises through the gap, the defect's charge goes from +2 to 0. (+2/0) lies 0.90 eV above the valence-band top and 3.22 eV below the conduction-band bottom. It takes more than one electron at once, but there the charge +1 lies 0.06 eV higher, so near that a negative U isn't shown. No negative state was found to be stable in the gap.", "Counting from the valence-band top, the study from r²SCAN's energies, in HSE06's gap of 3.4 eV, has (+2/0) at 0.14 eV. That puts (+2/0) 3.24 eV below HSE06's conduction-band bottom. Not all of that study's levels are settled.", "At a charge of 0, it has 6 O at 1.89 to 1.95 Å, where Ti had 6 O at 1.94 to 2.00 Å.", "The defect's own relaxation in DD-RSH-CAM gained 0.21 eV at +2, 0.12 eV at +1 and 0.01 eV at 0.", "The following capture's numbers are only for information, and aren't settled, since one of its two states isn't counted as stable. At a charge of +2 the defect can capture an electron from the conduction-band bottom, which frees 3.16 eV. Its luminescence isn't settled, since with the atoms held the charge of +1 didn't stay on the defect, so these numbers are only for information. The atoms then move, by 6.9 amu^½ Å in mass-weighted distance, and give 3.05 eV to phonons, so the emission peaks at 0.11 eV. Of that relaxation, 0.06 eV is the correction for the cell's size, mostly for the ions' polarisation beyond it. The motion and its forces are only those within the cell. Any error in DD-RSH-CAM's gap passes into these energies. So this capture's relaxation may include a step from one well to another, which one pair of parabolas doesn't describe, and no phonon energy, Huang–Rhys factor, barrier or width is given. This capture is at the level (+2/+1), 0.96 eV above the valence-band top and 3.16 eV below the conduction-band bottom. That isn't among the levels above, since the state at a charge of +1 misses being stable by 0.06 eV where it comes nearest. In that state, with one unpaired electron and 84% of the atoms' spin on one O, it has 6 O at 1.83 to 1.99 Å, where Ti had 6 O at 1.94 to 2.00 Å.", "At a charge of +2, some of the holes are in a bond between the host's own O atoms. In DD-RSH-CAM the lowest such bond that we found in the perfect crystal, calculated likewise, has its own level (+2/0) 0.80 eV above the valence-band top. To move two of the defect's holes into one far away would cost 0.19 eV at +2."]}, "run_times": ["HSE06 single point, with a search for lower states, in our DFT code, 2 runs (78 atoms): 280 to 1,835 s each on 8 vCPUs (AMD EPYC, Intel Xeon).", "HSE06 relaxation, with a search for lower states, in our DFT code, 2 runs (78 atoms): 139 to 532 s each on 8 vCPUs (AMD EPYC).", "HSE06 band edges of the host in our DFT code (6 atoms): 11 s on 16 vCPUs (AMD EPYC).", "HSE06 relaxation of the host's own cell in our DFT code (6 atoms): 34 s on 8 vCPUs (Intel Xeon).", "HSE06 band edges of the host in our DFT code (6 atoms): 11 s on 8 vCPUs (AMD EPYC).", "HSE06 relaxation, with a search for lower states, in our DFT code, 2 runs (78 atoms): 21 to 30 s each on one H200.", "DD-RSH-CAM single point, with a search for lower states, in our DFT code, 2 runs (78 atoms): 417 to 1,406 s each on 8 vCPUs (AMD EPYC).", "DD-RSH-CAM relaxation, with a search for lower states, in our DFT code, 2 runs (78 atoms): 310 to 2,760 s each on 8 vCPUs (AMD EPYC, Intel Xeon).", "DD-RSH-CAM band edges of the host in our DFT code (6 atoms): 13 s on 16 vCPUs (AMD EPYC).", "DD-RSH-CAM relaxation of the host's own cell in our DFT code (6 atoms): 21 s on 8 vCPUs (AMD EPYC).", "DD-RSH-CAM band edges of the host in our DFT code (6 atoms): 43 s on 8 vCPUs (Intel Xeon).", "DD-RSH-CAM relaxation, with a search for lower states, in our DFT code, 2 runs (78 atoms): 27 to 47 s each on one H200.", "HSE06 single point of a reference in our DFT code, 2 runs (2 atoms): 20 to 37 s each on 8 vCPUs (AMD EPYC).", "r²SCAN single point, with a search for lower states, in our DFT code, 3 runs (78 atoms): 48 to 89 s each on 8 vCPUs (AMD EPYC, Intel Xeon).", "r²SCAN single point of a reference in our DFT code, 2 runs (2 atoms): 4 to 6 s each on 8 vCPUs (AMD EPYC)."]}